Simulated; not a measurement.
{"formula": "CdSb2H4F16", "space_group": "P-1", "property": "relaxed structure and formation energy", "method": {"name": "r²SCAN+rVV10", "program": "dft", "known_error": "On molecular and organic crystals with hydrogen in our tests, none with a Hubbard U, it put 14 formation energies 0.1 eV per atom below their measured enthalpies, and made volumes 5% too small, on average. Its competing phases and elements may have used any of our builds. Put on one zero, their energies agreed within 0.13 meV per atom in nine of ten, but about one magnetic run in fifty ended in another state."}, "notes": ["The values with spin–orbit coupling rest on a further run, with no atom moved. All the others leave it out.", "The hull is built from a list of measured and predicted phases of these elements, in the same method. Most of those were relaxed by a learned potential and then loosely by DFT, which in a few left the potential's cell as it was.", "A label such as H1 counts that element's sites, in the structure's order.", "The formation energy is relative to hcp Cd, rhombohedral Sb, H₂ molecules and F₂ molecules.", "Our list of phases has no other structure of this formula, so none was compared.", "The gap of a halide in r²SCAN+rVV10 is typically 25 to 35% too narrow, by our tests."], "values": {"formation_energy_eV_per_atom": -2.228, "energy_above_hull_meV_per_atom": 0, "cohesive_energy_eV_per_atom": 3.55, "band_gap_eV": 5.45, "gap_is_direct": false, "least_direct_gap_eV": 5.5, "density_g_per_cm3": 3.99, "volume_Å3_per_atom": 12.01, "magnetic_order": "none", "formation_energy_with_spin_orbit_eV_per_atom": -2.223, "band_gap_with_spin_orbit_eV": 5.45, "least_direct_gap_with_spin_orbit_eV": 5.5, "dimensions_of_bonding": 1, "is_polar": false, "nearest_neighbours_Å": {"H–F": 0.96, "Sb–F": 1.86, "Cd–F": 2.2}, "neighbours": {"Cd": "6 F (2 at 2.20 and 4 at 2.24 Å) [CdF₆ octahedron, angles 84 to 96°]", "Sb": "6 F at 1.86 to 1.95 Å [SbF₆ octahedron, angles 86 to 95°]", "H1": "1 F at 0.96 Å, facing 1 F at 1.58 Å (F–H···F 171°)", "H2": "1 F at 0.98 Å, facing 1 F at 1.46 Å (F–H···F 170°)", "F1": "1 H at 0.96 Å", "F2": "1 H at 0.98 Å and 1 Cd at 2.20 Å", "F3": "1 H at 1.58 Å (bonded to another atom) and 1 Sb at 1.91 Å", "F4 and F6": "1 Sb at 1.93 to 1.95 Å and 1 Cd at 2.24 Å (Sb–F–Cd 132 to 139°)", "F5, F7 and F8": "1 Sb at 1.86 to 1.87 Å"}, "shortest_distances_of_other_pairs_Å": {"Cd–Sb": 3.82}, "lowest_mixture_of_other_formulas": [{"formula": "CdSb2F12", "space_group": "P-1", "share_of_atoms": 0.652, "formation_energy_eV_per_atom": -2.519, "structure_is_by_analogy": true}, {"formula": "HF", "space_group": "Cmc2_1", "share_of_atoms": 0.348, "formation_energy_eV_per_atom": -1.678, "structure_is_from": "our own calculations"}], "energy_above_that_mixture_meV_per_atom": -1}, "structure": {"cell": {"a": 5.136, "b": 5.839, "c": 9.283, "alpha": 96.21, "beta": 93.19, "gamma": 91.55}, "sites": [["Cd", "1a", 0, 0, 0], ["Sb", "2i", 0.4499, 0.6887, 0.7345], ["H", "2i", 0.0359, 0.7656, 0.4676], ["H", "2i", 0.0974, 0.7827, 0.2501], ["F", "2i", 0.0481, 0.1894, 0.6189], ["F", "2i", 0.1701, 0.7767, 0.1546], ["F", "2i", 0.1317, 0.6798, 0.617], ["F", "2i", 0.2413, 0.2785, 0.1351], ["F", "2i", 0.2874, 0.5146, 0.8639], ["F", "2i", 0.3254, 0.957, 0.8502], ["F", "2i", 0.3934, 0.1105, 0.3801], ["F", "2i", 0.4187, 0.5717, 0.3681]], "relaxed_in": "r²SCAN+rVV10", "before_relaxation": {"source": "a guess, made by putting other elements into another crystal's structure, and relaxing or resizing it with learned potentials", "space_group": "P-1", "cell": {"a": 5.328, "b": 6.08, "c": 9.441, "alpha": 94.44, "beta": 90.56, "gamma": 92.3}, "sites": [["Cd", "1a", 0, 0, 0], ["Sb", "2i", 0.4568, 0.7273, 0.7367], ["H", "2i", 0.0535, 0.7528, 0.4594], ["H", "2i", 0.088, 0.7615, 0.2398], ["F", "2i", 0.0419, 0.2311, 0.6246], ["F", "2i", 0.1531, 0.7646, 0.1438], ["F", "2i", 0.1723, 0.7184, 0.6114], ["F", "2i", 0.2682, 0.243, 0.1257], ["F", "2i", 0.2717, 0.5582, 0.8609], ["F", "2i", 0.3151, 0.9811, 0.842], ["F", "2i", 0.3637, 0.0771, 0.3723], ["F", "2i", 0.3992, 0.5196, 0.3564]]}}, "notes_on_the_results": {"notes": ["DFT reaches this structure both by itself and after a learned potential has taken the relaxation's first steps. No distortion of lower symmetry was looked for, except any that an order of spins or orbitals brings, so the crystal may be unstable against one.", "Through its 6 F, Cd shares corners with 4 Sb. Through its 6 F, Sb shares corners with 2 Cd.", "The strongest bonds, judged by their lengths, form chains and separate HF groups, and the shortest contact between those is H–F at 1.46 Å. Between atoms other than H it is F–F at 2.43 Å.", "No moments survive from a start with parallel spins.", "The band gap is indirect, from the zone-boundary point k = (0, 0, 0.5) to Γ. The least direct gap lies at Γ. Here k is in the reciprocal axes of the conventional cell."]}, "run_times": {"relaxation_and_ground_state": ["The learned potential PET-MAD, first guess at the structure, which DFT may not use (23 atoms): 18 s on 4 vCPUs (AMD EPYC).", "r²SCAN+rVV10 single point, 2 runs (23 atoms, 36 k-points, spin-polarised): 11 to 13 s each on 16 vCPUs (Intel Xeon).", "r²SCAN+rVV10 single point (23 atoms, 24 k-points): 14 s on 4 vCPUs (Intel Xeon).", "r²SCAN+rVV10 relaxation, 3 runs (23 atoms): from 8 s (24 k-points, 7 steps) to 18 s (150 k-points, 2 steps) on 16 vCPUs, summing to 38 s.", "r²SCAN+rVV10 single point with band energies, 2 runs (23 atoms, 36 k-points): 13 s (bands at 14 k-points) and 16 s (bands at 142 k-points) on 16 vCPUs (Intel Xeon).", "r²SCAN+rVV10+SOC single point with band energies (23 atoms, 24 k-points, bands at 14 k-points): 13 s on 16 vCPUs (AMD EPYC).", "Together these used 30 vCPU-minutes."]}}